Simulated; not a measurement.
{"formula": "Ca3Si2As4", "space_group": "C2/c", "property": "band gap", "method": {"name": "HSE06, without phonons or spin–orbit coupling, but for the values that name the coupling", "program": "dft", "known_error": "In our tests on 150 semiconductors to which it gave 1 to 4 eV, HSE06 missed the measured gap by 0.3 eV on average, and was up to about 1 eV too narrow in ionic ones."}, "structure": {"cell": {"a": 8.896, "b": 16.271, "c": 7.102, "beta": 122.57}, "sites": [["Ca", "4e", 0, 0.0595, 0.25], ["Ca", "4e", 0, 0.5639, 0.25], ["Ca", "4e", 0, 0.8166, 0.25], ["Si", "8f", 0.1549, 0.3223, 0.3453], ["As", "8f", 0.2471, 0.1953, 0.2697], ["As", "8f", 0.2495, 0.4379, 0.2496]], "relaxed_in": "r²SCAN", "starting_structure": "a calculated one from the Open Quantum Materials Database"}, "values": {"band_gap_eV": 1.43, "gap_type": "direct", "valence_top_at": "Γ", "conduction_bottom_at": "Γ", "least_direct_gap_eV": 1.43, "band_gap_with_spin_orbit_eV": 1.41}, "ground_state": {"method": "r²SCAN", "program": "dft", "energy_above_hull_meV_per_atom": 9, "band_gap_eV": 1.13, "magnetic_order": "none"}, "notes_on_the_results": {"notes": ["The gap with spin–orbit coupling is HSE06's, less the 0.02 eV that the coupling takes from the gap in r²SCAN on this structure.", "The remaining notes are on the crystal's structure and ground state.", "The crystal lies 9 meV per atom above another structure of this formula, a measured one (COD 1528464) in space group P2_1/c."]}, "run_times": {"this_property": ["HSE06 single point with band energies (18 atoms, 36 k-points, bands at 5 k-points): 27 s on 32 vCPUs (AMD EPYC).", "r²SCAN+SOC single point with band energies (18 atoms, 24 k-points, with a search for the band edges over many further k-points): 20 s on 16 vCPUs (AMD EPYC).", "Together these used 20 vCPU-minutes.", "Of these, the runs added for a study of the band edges with spin–orbit coupling (methods run: r²SCAN+SOC) used 5.3 vCPU-minutes.", "A calculation may also rest on runs that weren't added for it."]}}